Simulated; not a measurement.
{"formula": "Sc6GaTe5", "space_group": "C2/m", "property": "optical response and colour of a metal", "method": {"name": "r²SCAN+rVV10", "program": "dft", "known_error": "In our tests on 21 metals, its reflectance near 633 nm missed the measured one by 4 percentage points in the median, but by 19 to 28 in copper, TiN and AuAl₂, and in an earlier test by 38 in VN."}, "notes": ["The spectrum is that of independent particles, without local fields or spin–orbit coupling. The free electrons' damping isn't calculated, but taken as 0.1 eV. The transitions between bands are smeared by 0.1 eV, and their lifetimes, which would smooth peaks and dips, are left out.", "A reflectance is a flat surface's at normal incidence, and the colour is that of its mirror reflection in daylight. They and ε are means over polarisations. The film is free-standing and has that mean ε, and the sunlight is AM1.5G. The sphere is far smaller than the wavelength, and a value for a range is a mean over photon energy. The dip is the lowest clear local minimum from 390 to 750 nm, and its place is only rough.", "The lowest plasmon is taken as the first energy at which ε₁ rises through zero with an ε₂ under 2, or under 5 if that zero is sharp. The strongest peak of energy loss can lie far higher. Over 8 eV ε₁ often grazes zero, so the plasmon can be many eV wide, and another zero could have counted. Its energy hasn't been tested against measurement."], "structure": {"cell": {"a": 7.14, "b": 12.329, "c": 7.126, "beta": 109.52}, "sites": [["Sc", "4i", 0.2237, 0, 0.763], ["Sc", "8j", 0.2288, 0.1528, 0.2308], ["Ga", "2a", 0, 0, 0], ["Te", "2d", 0, 0.5, 0.5], ["Te", "4g", 0, 0.3353, 0], ["Te", "4h", 0, 0.175, 0.5]], "relaxed_in": "r²SCAN+rVV10", "starting_structure": "a calculated one from the Alexandria database"}, "values": {"unscreened_plasma_energy_of_free_electrons_eV": 3.39, "least_unscreened_plasma_energy_over_polarisations_eV": 3.2, "polarisation_of_plasmon_and_onset": "none, as they are those of the mean ε", "lowest_plasmon_eV": 16.53, "interband_onset_eV": null, "reflectance_percent": {"450 nm": 29, "550 nm": 31, "633 nm": 37, "650 nm": 37}, "permittivity_at_633_nm": {"ε1": 3.6, "ε2": 9.8}, "dip_in_reflectance": {"wavelength_nm": 480, "reflectance_percent": 29}, "interband_ε2": {"0.5 eV": 15, "0.75 eV": 7.7, "1 eV": 5.4, "1.25 eV": 8.5, "1.5 eV": 12, "2 eV": 9.5, "3 eV": 8.0, "5 eV": 8.8}, "colour_CIELAB": {"L*": 63, "a*": 5, "b*": 4, "C*": 6}, "sunlight_absorbed_by_an_opaque_piece_percent": 61, "daylight_through_a_10_nm_film_percent": 48, "width_of_hyperbolic_range_eV": 0.0, "absorption_of_a_small_sphere_in_water_um2_per_um3": {"400 to 700 nm": 15, "700 to 1350 nm": 9.2}, "mean_interband_ε2_from_800_to_2500_nm": 8.8}, "ground_state": {"method": "r²SCAN+rVV10", "program": "dft", "energy_above_hull_meV_per_atom": 20, "magnetic_order": "none"}, "notes_on_the_results": {"notes": ["The free electrons' plasma energy is 3.39 eV (3.5 at 48° from c, 3.5 along b and 3.2 at 28° from a). The mean ε₁ first rises through zero at 0.98 eV, but with an ε₂ of 6.5 that is too damped to count as a plasmon. The lowest zero that is sharp, or has little loss, is the plasmon at 16.53 eV.", "Up to 8 eV, the mean ε₂ of the transitions between bands has local peaks of 12 at 1.5 eV and 10 at 3.8 eV. It is already over 1 at 0.3 eV, the lowest energy that is looked at, so no onset is given. A clear window, in which it stays under 1 just above the plasmon, is looked for only where the plasmon lies under 5 eV.", "At 633 nm, depending on the polarisation, the reflectance runs from 36 to 39%, a contrast of 3 points.", "Between 0.5 and 5 eV, a small sphere of it in water absorbs with its most prominent peak at 0.93 eV, where its cross-section for each volume is 15 μm² per μm³ and ε is −2.7 + 5.5i for the polarisation that absorbs most. By 5 eV that cross-section has risen further, to 49. The sphere's plasmon needs ε₁ near −3.5 and a small ε₂.", "From 6.24 eV to 6.91 eV, ε₁ is negative for one polarisation and positive for another, and that is the widest of several such stretches. But to count as hyperbolic it has to be larger in size than ε₂ in both, and no such range is 0.05 eV wide. Within that stretch it comes nearest at 6.60 eV, where ε is −0.36 + 6.7i nearly perpendicular to the ab plane and 0.41 + 6.4i at 7° from a."]}, "run_times": {"this_property": ["r²SCAN+rVV10 single point with independent-particle optics (12 atoms, 6×6×6 k-mesh, 193 bands, k·p interpolation between the k-points): 74 s on 16 vCPUs (AMD EPYC)."]}}